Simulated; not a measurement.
{"formula": "MgHfPt", "space_group": "P4/nmm", "property": "optical response and colour of a metal", "method": {"name": "r²SCAN", "program": "dft", "known_error": "In our tests on 21 metals, its reflectance near 633 nm missed the measured one by 4 percentage points in the median, but by 19 to 28 in copper, TiN and AuAl₂, and in an earlier test by 38 in VN."}, "notes": ["The spectrum is that of independent particles, without local fields or spin–orbit coupling. The free electrons' damping isn't calculated, but taken as 0.1 eV. The transitions between bands are smeared by 0.1 eV, and their lifetimes, which would smooth peaks and dips, are left out.", "A reflectance is a flat surface's at normal incidence, and the colour is that of its mirror reflection in daylight. They and ε are means over polarisations. The film is free-standing and has that mean ε, and the sunlight is AM1.5G. The sphere is far smaller than the wavelength, and a value for a range is a mean over photon energy. The dip is the lowest clear local minimum from 390 to 750 nm, and its place is only rough.", "The lowest plasmon is taken as the first energy at which ε₁ rises through zero with an ε₂ under 2, or under 5 if that zero is sharp. The strongest peak of energy loss can lie far higher. Over 8 eV ε₁ often grazes zero, so the plasmon can be many eV wide, and another zero could have counted. Its energy hasn't been tested against measurement."], "caution": "The crystal's structure or ground state is in some doubt; see the notes after the results.", "structure": {"origin_choice": 2, "cell": {"a": 3.906, "c": 7.406}, "sites": [["Mg", "2a", 0.75, 0.25, 0], ["Hf", "2c", 0.25, 0.25, 0.358], ["Pt", "2c", 0.25, 0.25, 0.7198]], "relaxed_in": "r²SCAN", "starting_structure": "a calculated one from the Alexandria database"}, "values": {"unscreened_plasma_energy_of_free_electrons_eV": 4.45, "least_unscreened_plasma_energy_over_polarisations_eV": 3.33, "polarisation_of_plasmon_and_onset": "across c", "lowest_plasmon_eV": 13.68, "interband_onset_eV": null, "reflectance_percent": {"450 nm": 49, "550 nm": 63, "633 nm": 64, "650 nm": 62}, "permittivity_at_633_nm": {"ε1": -6.7, "ε2": 25}, "dip_in_reflectance": {"wavelength_nm": 690, "reflectance_percent": 60}, "interband_ε2": {"0.5 eV": 56, "0.75 eV": 40, "1 eV": 32, "1.25 eV": 38, "1.5 eV": 28, "2 eV": 24, "3 eV": 9.7, "5 eV": 8.6}, "plasmonic_quality_−ε1/ε2_at_633_nm": 0.26, "colour_CIELAB": {"L*": 84, "a*": -4, "b*": 12, "C*": 12}, "sunlight_absorbed_by_an_opaque_piece_percent": 38, "daylight_through_a_10_nm_film_percent": 24, "width_of_hyperbolic_range_eV": 0.0, "absorption_of_a_small_sphere_in_water_um2_per_um3": {"400 to 700 nm": 20, "700 to 1350 nm": 4.5}, "mean_interband_ε2_from_800_to_2500_nm": 39}, "ground_state": {"method": "r²SCAN", "program": "dft", "energy_above_hull_meV_per_atom": 66, "magnetic_order": "none"}, "notes_on_the_results": {"notes": ["The free electrons' plasma energy is 4.45 eV (4.9 across c and 3.3 along c). The plasmon is given for light polarised across c, where the crystal conducts best. That polarisation's ε₁ first rises through zero at 2.90 eV, but with an ε₂ of 9.8 that is too damped to count as a plasmon. The lowest zero that is sharp, or has little loss, is the plasmon at 13.68 eV.", "Up to 8 eV, the mean ε₂ of the transitions between bands has local peaks of 11 at 4.3 eV and 9.7 at 5.4 eV. For light polarised across c, the ε₂ of the transitions between bands is already over 1 at 0.3 eV, the lowest energy that is looked at, so no onset is given. A clear window, in which it stays under 1 just above the plasmon, is looked for only where the plasmon lies under 5 eV.", "At 633 nm, by axis, ε is −11 + 23i across c and 1.2 + 30i along c. Depending on the polarisation, it reflects 66% across c and 59% along c, a contrast of 6 points by the unrounded values.", "Between 0.5 and 5 eV, a small sphere of it in water absorbs with its most prominent peak at 4.64 eV, where its cross-section for each volume is 58 μm² per μm³ and ε is −1.4 + 7.0i for the polarisation that absorbs most. The sphere's plasmon needs ε₁ near −3.5 and a small ε₂.", "From 4.32 eV to 4.75 eV, ε₁ is negative for one polarisation and positive for another, and that is the widest of several such stretches. But to count as hyperbolic it has to be larger in size than ε₂ in both, and no such range is 0.05 eV wide. Within that stretch it comes nearest at 4.62 eV, where ε is −1.7 + 7.2i across c and 1.7 + 7.4i along c.", "The remaining notes are on the crystal's structure and ground state.", "The crystal lies 66 meV per atom above another structure of this formula, one built by analogy with a form of CaPtGa, in space group Pnma."]}, "run_times": {"this_property": ["r²SCAN single point with independent-particle optics (6 atoms, 512 k-points, 110 bands, k·p interpolation between the k-points): 1.8 min on 4 vCPUs (Intel Xeon)."]}}